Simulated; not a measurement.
{"fragment": "N", "formula": "N", "face": "ε-TaN(10-11)", "about": "Part of a network of reactions for the thermal atomic layer deposition of TaN on itself. The slab was cut from the crystal at rev-vdW-DF2's lattice (a = 5.210, c = 2.913 Å), and is 9.2 Å thick, with its lowest 58% of atoms held and N outermost. In rev-vdW-DF2 it had the lowest surface energy of 12 endings with the film's own formula, of 4 low-index faces that aren't polar, each in its smallest cell. In rev-vdW-DF2's tests of this slab with Cl, CO and an adatom, a finer k-mesh than the energies' moved an energy of adsorption by up to 0.02 eV (0.7%), a wider cell (where the site was the same) by 0.006 eV (0.3%), and more held layers by 0.03 eV (1.1%), where the percentages are of those energies' mean size. Vibrations are taken on a rigid slab, so by the reduced mass the stretch of a bond to one of its N, other than H's, can be a quarter or more too low. The film is taken to be this form of the crystal, though it may grow in another, or be amorphous.", "method": "Plane-wave PAW DFT. rev-vdW-DF2 made the structures and vibrations, from starts that learned potentials proposed, and r²SCAN+rVV10, optB88-vdW and RPBE are single points on those structures. optB88-vdW is close kin to rev-vdW-DF2, so their agreement shows little, and RPBE has no dispersion, so it binds large fragments too weakly. A star marks what is adsorbed. Each fragment is alone in its cell on a clean face, where a film that grows is crowded and rough. Energies are electronic, with no zero-point energy unless they say so. The slab is Ta48N48, with its lowest 56 atoms held, in a cell of 1.12 nm² by 22.5 Å, with a dipole correction. Its k-mesh is 2×2 shifted for structures and 3×3 shifted for energies, which are extrapolated from a Gaussian smearing of 0.2 eV. Each energy had a search for lower electronic states. rev-vdW-DF2's also tested for a magnet, and the other methods have spin only where it found one. Free molecules and solids were relaxed in rev-vdW-DF2 too, in cells and meshes of their own, and each method has one cutoff for them and the slab. Atoms count as bonded within 1.22 times the sum of their covalent radii plus 0.1 Å, and hollows of different stacking aren't told apart. Wavenumbers are with the slab held still, so by the reduced mass the stretch of a bond to one of its atoms is too low, by up to about half where that atom is much the lighter.", "search": "The learned potential PET-MAD relaxed 32 starts, which were made by docking it at random sites. Another learned potential relaxed 48 more starts. DFT relaxed 4 of the proposed structures.", "known_errors": ["Against 9 binding energies of H, O and small molecules on Ru, Rh and Ir, derived from measurements, the mean absolute error was 0.33 eV (29% of the mean size) in rev-vdW-DF2, 0.49 (43%) in r²SCAN+rVV10, 0.33 (29%) in optB88-vdW and 0.29 (25%) in RPBE. In rev-vdW-DF2, all of them were too strong. RPBE's error is mostly that of NH₃ and two alkanes, which it binds too weakly or not at all. In rev-vdW-DF2, 7 differences between them of over 0.2 eV (0.61 on average) were 25% off, and 100% had the right sign. So rev-vdW-DF2 missed our pass mark (0.2 eV and 25%, with differences under 50% off and 85% right in sign). Trends between faces are barely tested. No measured case had a halogen, a precursor or a large ligand, or was on Mo or a compound.", "A random 75 early fragments were searched again, about three times as hard and from another seed. In rev-vdW-DF2 that found a state over 0.1 eV lower (3% of a mean formation energy) in 6 of them, by at most 0.8 eV. The larger ones among them had had about 50 to 65 starts on PET-MAD, where later ones have 112."], "formation_energy_eV": {"reaction": "NH3(g) → N* + 1.5 H2(g)", "rev-vdW-DF2": -0.71, "r²SCAN+rVV10": -0.69, "optB88-vdW": -0.85, "RPBE": -0.42, "range": "0.43 eV, 64% of their mean size (0.16 eV without RPBE)", "signs": "agree"}, "in_rev-vdW-DF2": {"bonded": "N to 3 Ta", "bonds_to_the_slab_Å": {"N1–Ta(s)": [1.99, 2.15, 2.29]}, "bader_charge_e": -1.4, "work_function_eV": {"clean": 4.28, "with_it": 4.48}, "d_band_centre_of_the_bonded_atoms_when_clean_eV": 0.94, "largest_move_of_a_slab_atom_Å": 0.23, "wavenumbers_cm-1": "226 389 594", "poses_and_their_eV_above_it_on_the_structures_mesh": [["N to 3 Ta", 0.0], ["N to 3 Ta", 0.53]], "structure_Å": "N1 0.00 0.00 0.36; Ta(s) 1.53 -0.72 -1.18; Ta(s) -1.75 -0.64 -0.73; Ta(s) 0.23 1.79 -0.48"}, "run_times": ["a search for a fragment's poses with the learned potential PET-MAD (97 atoms): 71 s on 16 vCPUs (Intel Xeon).", "relaxations with a learned potential, and not DFT (97 atoms): 6 s on one shared H100.", "rev-vdW-DF2 relaxation of a slab, 5 runs (96 to 97 atoms): 72 to 319 s each on 16 vCPUs (AMD EPYC, Intel Xeon).", "rev-vdW-DF2 single point on a slab, with a search for lower electronic states, 3 runs (96 to 97 atoms): 37 to 511 s each on 16 vCPUs (AMD EPYC).", "r²SCAN+rVV10 single point on a slab, with a search for lower electronic states, 2 runs (96 to 97 atoms): 267 to 302 s each on 16 vCPUs (AMD EPYC, Intel Xeon).", "optB88-vdW single point on a slab, with a search for lower electronic states, 2 runs (96 to 97 atoms): 66 to 281 s each on 16 vCPUs (AMD EPYC, Intel Xeon).", "RPBE single point on a slab, with a search for lower electronic states, 2 runs (96 to 97 atoms): 61 to 85 s each on 16 vCPUs (AMD EPYC).", "rev-vdW-DF2 force constants of an adsorbate by finite differences in the DFT code (97 atoms): 256 s on 16 vCPUs (Intel Xeon)."]}